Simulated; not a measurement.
{"formula": "NbO2", "space_group": "Pbca", "property": "relaxed structure and formation energy", "method": {"name": "r²SCAN", "program": "dft", "known_error": "On oxides and halides in our tests, it missed measured formation enthalpies by 0.07 eV per atom and volumes by 1% on average. Its competing phases and elements may have used any of our builds. Put on one zero, their energies agreed within 0.13 meV per atom in nine of ten, but about one magnetic run in fifty ended in another state."}, "notes": ["A learned potential took the relaxation's first steps, and DFT finished it. No distortion of lower symmetry was looked for, except any that an order of spins or orbitals brings, so the crystal may be unstable against one.", "The hull is built from a list of measured and predicted phases of these elements, in the same method. Most of those were relaxed by a learned potential and then loosely by DFT, which in a few left the potential's cell as it was.", "In our tests the cohesive energies of 22 transition metals missed by 0.4 eV per atom on average, and a compound carries its elements' errors in proportion.", "A label such as O1 counts that element's sites, in the structure's order.", "The formation energy is relative to bcc Nb and O₂ molecules.", "Without a U, r²SCAN can turn an insulating oxide or halide with moments into a metal.", "r²SCAN can give a metal moments that are too large, or that the real one lacks, and can choose the wrong order."], "caution": "Some of these results are doubtful; see the notes after them.", "values": {"formation_energy_eV_per_atom": -2.739, "energy_above_hull_meV_per_atom": 53, "cohesive_energy_eV_per_atom": 6.78, "band_gap_eV": 0.0, "states_at_fermi_level_per_eV_per_atom": 0.11, "unenhanced_sommerfeld_coefficient_mJ_per_K2_per_mol_of_atoms": 0.27, "density_g_per_cm3": 6.33, "volume_Å3_per_atom": 10.93, "magnetic_order": "antiferromagnetic", "kind_of_order_is_decided_in_this_method": false, "net_moment_μB_per_formula_unit": 0.0, "dimensions_of_bonding": 3, "is_polar": false, "nearest_neighbours_Å": {"Nb–O": 2.02}, "neighbours": {"Nb": "7 O at 2.02 to 2.18 Å", "O1": "3 Nb (1 at 2.02, 1 at 2.04 and 1 at 2.06 Å)", "O2": "4 Nb (2 at 2.14, 1 at 2.17 and 1 at 2.18 Å)"}, "shortest_distances_of_other_pairs_Å": {"Nb–Nb": 3.25}, "lowest_mixture_of_other_formulas": [{"formula": "Nb12O29", "space_group": "C2/m", "share_of_atoms": 0.621, "formation_energy_eV_per_atom": -2.881, "structure_is_from": "the Materials Project"}, {"formula": "Nb2O3", "space_group": "R-3", "share_of_atoms": 0.379, "formation_energy_eV_per_atom": -2.586, "structure_is_by_analogy": true}], "energy_above_that_mixture_meV_per_atom": 30}, "measured": ["Measured on NbO2 (I41/a): band gap 0.88 eV.", "Measured on NbO2 (tetragonal, I41/a): cohesive energy 6.9272 eV per atom (0 K).", "Measured on NbO2 (I41/a): density 5.9 g/cm³ (X-ray).", "Measured on NbO2 (I41/a): density 5980 kg/m³.", "Measured on NbO2 (I41/a): formation enthalpy -796.2 kJ/mol (298 K).", "Measured on NbO2 (I41/a): formation enthalpy -194 kcal/mol (298 K).", "Measured on NbO2 (I41/a): formation enthalpy -796.2 kJ/mol, or -2.751 eV/atom (298 K).", "Measured on NbO2 (I41/a): volume 11.72 Å³/atom (diffraction).", "Measured on NbO2 (I41/a): volume 11.71 Å³/atom (diffraction)."], "structure": {"cell": {"a": 4.987, "b": 5.348, "c": 9.832}, "sites": [["Nb", "8c", 0.055, 0.1475, 0.1415], ["O", "8c", 0.1827, 0.6515, 0.5302], ["O", "8c", 0.2437, 0.6011, 0.7821]], "relaxed_in": "r²SCAN", "before_relaxation": {"source": "a calculated one from the Materials Project", "space_group": "Pbca", "cell": {"a": 5.056, "b": 5.357, "c": 9.955}, "sites": [["Nb", "8c", 0.054, 0.1459, 0.1427], ["O", "8c", 0.1763, 0.6565, 0.5313], ["O", "8c", 0.2427, 0.6009, 0.7858]]}}, "notes_on_the_results": {"notes": ["The states at the Fermi level are averaged over about 0.1 eV. Its bands overlap so little that this average may be what gives it most of them, so they and the Sommerfeld coefficient are only rough.", "Through its 7 O, Nb shares edges with 7 Nb, and corners with 4 Nb.", "The crystal lies 53 meV per atom above another structure of this formula, one from the Materials Project in space group I4_1/a. That structure has a formation energy of −2.793 eV per atom and 11.7 Å³ per atom, and is listed with 24 atoms in its primitive cell. On its own mesh of k-points, that structure's gap is 0.5 eV in r²SCAN (a full calculation, which looks between those k-points, may find it up to 1 eV narrower, or closed).", "The magnetic order is undecided, since the lowest states are too close to rank with confidence.", "It has no gap, as the valence and conduction bands overlap, by at least 0.08 eV."]}, "run_times": {"relaxation_and_ground_state": ["The learned potential PET-MAD, first guess at the structure, which DFT may not use (24 atoms): 10 s on 4 vCPUs (AMD EPYC).", "r²SCAN single point, 7 runs (24 atoms): from 16 s (64 k-points, light settings) to 37 s (64 k-points, spin-polarised, light settings) on 4 vCPUs (AMD EPYC), summing to 3.0 min.", "r²SCAN single point, 31 runs (spin-polarised): from 9 s (24 atoms, 64 k-points, light settings) to 58 s (24 atoms, 360 k-points) on 16 vCPUs (AMD EPYC), summing to 11 min.", "r²SCAN relaxation, 3 runs (24 atoms, 144 k-points, spin-polarised): from 41 s (6 steps) to 73 s (7 steps) on 16 vCPUs (AMD EPYC), summing to 2.6 min.", "r²SCAN single point with band energies, 3 runs (24 atoms, 392 k-points, spin-polarised): from 39 s (bands at 20 k-points) to 85 s (bands at 170 k-points) on 16 vCPUs (AMD EPYC), summing to 2.7 min.", "Together these used 4.6 vCPU-hours."]}}